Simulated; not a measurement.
{"formula": "ScZnInGa", "space_group": "Pmmm", "property": "optical response and colour of a metal", "method": {"name": "r²SCAN", "program": "dft", "known_error": "In our tests on 21 metals, its reflectance near 633 nm missed the measured one by 4 percentage points in the median, but by 19 to 28 in copper, TiN and AuAl₂, and in an earlier test by 38 in VN."}, "notes": ["The spectrum is that of independent particles, without local fields or spin–orbit coupling. The free electrons' damping isn't calculated, but taken as 0.1 eV. The transitions between bands are smeared by 0.1 eV, and their lifetimes, which would smooth peaks and dips, are left out.", "A reflectance is a flat surface's at normal incidence, and the colour is that of its mirror reflection in daylight. They and ε are means over polarisations. The film is free-standing and has that mean ε, and the sunlight is AM1.5G. The sphere is far smaller than the wavelength, and a value for a range is a mean over photon energy.", "The lowest plasmon is taken as the first energy at which ε₁ rises through zero with an ε₂ under 2, or under 5 if that zero is sharp. The strongest peak of energy loss can lie far higher. Over 8 eV ε₁ often grazes zero, so the plasmon can be many eV wide, and another zero could have counted. Its energy hasn't been tested against measurement."], "values": {"unscreened_plasma_energy_of_free_electrons_eV": 5.66, "least_unscreened_plasma_energy_over_polarisations_eV": 5.41, "polarisation_of_plasmon_and_onset": "none, as they are those of the mean ε", "lowest_plasmon_eV": 13.32, "interband_onset_eV": null, "reflectance_percent": {"450 nm": 65, "550 nm": 68, "633 nm": 68, "650 nm": 68}, "permittivity_at_633_nm": {"ε1": -10, "ε2": 38}, "interband_ε2": {"0.5 eV": 19, "0.75 eV": 20, "1 eV": 21, "1.25 eV": 28, "1.5 eV": 43, "2 eV": 36, "3 eV": 12, "5 eV": 9.3}, "plasmonic_quality_−ε1/ε2_at_633_nm": 0.28, "colour_CIELAB": {"L*": 86, "a*": -1, "b*": 3, "C*": 3}, "sunlight_absorbed_by_an_opaque_piece_percent": 35, "daylight_through_a_10_nm_film_percent": 13, "width_of_hyperbolic_range_eV": 0.0, "absorption_of_a_small_sphere_in_water_um2_per_um3": {"400 to 700 nm": 12, "700 to 1350 nm": 3.5}, "mean_interband_ε2_from_800_to_2500_nm": 25}, "structure": {"cell": {"a": 4.123, "b": 4.163, "c": 4.287}, "sites": [["Sc", "1a", 0, 0, 0], ["Zn", "1d", 0.5, 0, 0.5], ["In", "1g", 0, 0.5, 0.5], ["Ga", "1f", 0.5, 0.5, 0]], "relaxed_in": "r²SCAN", "starting_structure": "a calculated one from the Alexandria database"}, "ground_state": {"method": "r²SCAN", "program": "dft", "energy_above_hull_meV_per_atom": 36, "magnetic_order": "none"}, "notes_on_the_results": {"notes": ["The free electrons' plasma energy is 5.66 eV (5.8 along a, 5.7 along b and 5.4 along c). The mean ε₁ first rises through zero at 0.97 eV, but with an ε₂ of 24 that is too damped to count as a plasmon. The lowest zero that is sharp, or has little loss, is the plasmon at 13.32 eV.", "Up to 8 eV, the mean ε₂ of the transitions between bands has a local peak of 48 at 1.7 eV. It is already over 1 at 0.3 eV, the lowest energy that is looked at, so no onset is given. A clear window, in which it stays under 1 just above the plasmon, is looked for only where the plasmon lies under 5 eV.", "At 633 nm, depending on the polarisation, it reflects 68% along a, 66% along b and 70% along c, a contrast of 4 points.", "The absorption of a small sphere of it in water has no strong, clear peak between 0.5 and 5 eV, but rises to 52 μm² per μm³ by 5 eV. The sphere's plasmon needs ε₁ near −3.5 and a small ε₂.", "From 0.88 eV to 1.05 eV, ε₁ is negative for one polarisation and positive for another, and that is the widest of several such stretches. But to count as hyperbolic it has to be larger in size than ε₂ in both, and no such range is 0.05 eV wide. Within that stretch it comes nearest at 0.95 eV, where ε is −4.4 + 24i along a, −6.5 + 26i along b and 6.2 + 23i along c."]}, "run_times": {"this_property": ["r²SCAN single point with independent-particle optics (4 atoms, 810 k-points, 405-point k-mesh for the optics, 54 bands, k·p interpolation between the k-points): 34 s on 4 vCPUs (AMD EPYC)."]}}